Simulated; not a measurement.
{"material": "amorphous SiO₂/largely crystalline HfO₂ with an oxide layer of 50% Po and 50% Th", "family": "dipole layers between amorphous silica and largely crystalline hafnia", "design": {"dopant": "Th", "codopant": "Po", "share": 50}, "added_cations_1e14_per_cm2": {"Po": 3.63, "Th": 3.63}, "method": "Learned potentials made this structure. NEP89 quenched the two films, and PET-MAD relaxed them, and then, with every mass set to 25 u, melted the middle of the stack at 5000 K, held it at 3200 K for 4.5 ps, cooled it to 1400 K in 9 ps and then to 100 K, and relaxed it. r²SCAN at 500 eV (PAW, Γ point, dipole correction) then relaxed it for up to 12 steps, towards 0.12 eV/Å. Atoms tagged 0 stayed where the potentials put them, and those tagged 2 moved as one body. The undoped stacks' and crystalline oxides' values were calculated beforehand in the DFT code, with the same PAW files. A threshold shift is the vacuum step of a blank, which is the same stack with a layer of HfO₂, less this stack's.", "check_against_measurements": "This method missed its check: for six elements, differences between mean shifts were 0.32 V off, where 0.25 was allowed and predicting no change gives 0.44. That supports a large change's direction, and not its size. The other quantities are unchecked. No measured shift was compared for Po. No measured shift was compared for Th.", "limits": "There is no silicon channel, gate metal or fixed charge, and the layer was put at the interface by hand. The potentials have no explicit long-range electrostatics. PET-MAD's energies favour large dipoles more than r²SCAN's do, so it probably exaggerates differences between layers. The slab's free faces can set its gap. The melt's height is fixed by an assumed volume for each oxide, which the added thickness mostly repeats.", "note": "This is one small glass. Its step scatters from glass to glass by 0.6 to 1.2 V, depending on the layer, so only the mean of many is a prediction. A state's shares are as the DFT code divides it among the atoms, and another division would give other shares.", "zero_of_the_shifts": "The blank only adds HfO₂ to HfO₂, which should shift nothing, yet its vacuum step lies 0.26 ± 0.05 V from that of the stack with no layer, for an unknown cause. So the zero of these shifts is unsure by about that much, and those from the blank were mostly more negative than the measured ones.", "threshold_shift_of_all_cells_V": {"mean": -0.834, "standard_error": 0.07, "cells": 127, "mean_from_the_stack_with_no_layer": -0.569}, "r2SCAN": {"vacuum_step_hafnia_less_silica_eV": -0.934, "slab_gap_eV": 3.531, "highest_filled_state_shares": {"O": 0.94, "Si": 0.0, "Hf": 0.04, "Th": 0.01, "Po": 0.0}, "lowest_empty_state_shares": {"O": 0.47, "Si": 0.03, "Hf": 0.0, "Th": 0.01, "Po": 0.5}, "threshold_shift_V": -0.449, "largest_force_left_eV_per_angstrom": 0.655, "dopants": {"Po": {"effective_coordination_number": 3.44, "oxygen_bond_angstrom": 2.053, "share_of_its_oxygens_on_Si": 0.47, "share_of_its_oxygens_on_Hf": 0.33}, "Th": {"effective_coordination_number": 5.76, "oxygen_bond_angstrom": 2.346, "share_of_its_oxygens_on_Si": 0.36, "share_of_its_oxygens_on_Hf": 0.55}}, "Si_O_Si_bridges": 39, "oxygens_on_one_Si": 18, "O_O_bonds": 0}, "structure_from_the_learned_potentials": {"cell_angstrom": [10.5, 10.5, 30.0], "elements": "O O O O O O O O Si O Si O O O Si O Si O O Si O Si O O Si Si Si O O O Si O O O Si O Si O O O Si O O O O O O O O Si Si Si Si O Si O O O O Si O O Si O Si O Si O O O Si Si Hf O O Hf Hf O O O O Hf O O O O O Hf O Hf O O O O Hf O O Hf O Hf O Hf O O O O O O Hf O O O O Hf Hf Hf O Hf O O Hf O O O Hf O Hf O O O Hf Hf O O Hf O Hf O O O Hf O Hf O O O O O Th Th Po O O O O Po O O O O Th O O O Po O Th Po", "tags": "001010101101101100101000000111100101010101101000101000101111001110101011212122221212212111121121211212122211222212112122112122122122112111121211111111111111111111111111", "positions_angstrom": [[5.346, 7.885, 5.707], [6.791, 5.822, 6.108], [6.711, 8.555, 9.607], [0.037, 2.566, 6.923], [5.719, 4.343, 11.944], [3.437, 4.273, 8.342], [9.302, 1.502, 16.666], [1.665, 0.792, 5.955], [7.101, 7.025, 14.029], [9.57, 0.48, 12.438], [1.586, 2.216, 6.717], [7.438, 5.11, 10.264], [2.609, 7.416, 12.103], [2.336, 8.826, 7.453], [7.455, 10.041, 9.533], [1.639, 3.35, 10.082], [7.77, 0.373, 6.556], [4.191, 5.452, 6.083], [8.37, 4.726, 12.802], [1.474, 7.513, 7.93], [4.994, 1.452, 12.459], [8.383, 5.905, 6.377], [7.542, 0.557, 8.151], [5.347, 9.317, 7.903], [9.937, 8.491, 6.167], [5.214, 8.133, 9.018], [2.143, 9.734, 6.092], [0.696, 5.006, 12.071], [1.154, 6.992, 16.756], [6.707, 6.688, 12.456], [1.728, 8.653, 12.726], [5.153, 6.782, 8.103], [8.458, 3.424, 8.242], [4.079, 1.459, 16.472], [2.932, 2.97, 9.157], [1.495, 8.26, 14.268], [5.375, 6.476, 6.506], [1.484, 1.222, 14.636], [8.534, 5.994, 8.002], [0.272, 8.507, 11.886], [9.028, 3.075, 6.744], [7.545, 2.134, 12.385], [9.998, 4.826, 9.769], [8.937, 9.77, 6.256], [1.8, 7.189, 9.506], [9.098, 7.178, 5.63], [3.725, 9.862, 5.651], [1.899, 6.135, 7.15], [6.736, 0.337, 10.751], [8.52, 4.809, 9.112], [5.878, 9.778, 14.82], [2.922, 4.879, 6.911], [5.168, 9.394, 6.275], [10.449, 7.977, 7.621], [9.139, 2.101, 12.585], [0.84, 8.941, 5.388], [6.551, 5.678, 14.854], [0.814, 10.337, 16.833], [10.011, 2.724, 11.372], [3.324, 2.598, 17.36], [6.382, 10.398, 5.842], [2.355, 1.893, 8.103], [3.014, 6.971, 10.597], [4.14, 2.85, 10.236], [6.476, 0.905, 12.25], [8.192, 1.866, 6.048], [4.232, 4.077, 11.335], [2.261, 3.598, 6.119], [4.109, 8.091, 10.146], [8.988, 4.465, 5.892], [0.379, 4.026, 10.852], [7.129, 5.198, 11.87], [3.885, 2.336, 24.187], [9.348, 4.888, 15.639], [2.596, 4.089, 24.557], [5.523, 7.976, 19.153], [1.219, 4.088, 23.087], [0.097, 9.338, 22.791], [7.877, 5.831, 22.596], [7.871, 9.333, 22.596], [9.537, 2.401, 14.115], [3.881, 9.336, 24.188], [0.984, 2.281, 19.185], [5.35, 5.837, 22.789], [5.035, 7.586, 24.608], [9.125, 4.151, 20.939], [2.623, 9.336, 22.604], [10.345, 4.04, 19.447], [3.719, 6.461, 16.105], [2.547, 2.365, 20.441], [6.706, 10.399, 13.526], [7.841, 7.585, 24.549], [9.242, 0.756, 20.383], [6.906, 4.108, 17.252], [1.218, 7.589, 23.089], [9.283, 5.683, 18.869], [2.59, 0.586, 24.559], [2.794, 9.223, 20.446], [1.455, 7.511, 20.911], [3.887, 5.836, 24.185], [3.916, 4.097, 20.263], [6.47, 4.088, 23.082], [6.808, 0.575, 21.052], [10.282, 7.589, 24.612], [5.037, 4.087, 24.61], [2.593, 7.589, 24.56], [1.958, 5.079, 14.771], [1.387, 4.062, 20.992], [9.13, 9.336, 24.18], [2.627, 5.84, 22.604], [0.099, 2.338, 22.791], [5.346, 9.338, 22.792], [3.303, 3.758, 12.625], [9.132, 2.337, 24.181], [5.402, 0.355, 18.003], [10.128, 0.914, 18.419], [5.033, 0.588, 24.612], [5.688, 4.079, 18.841], [7.84, 0.589, 24.545], [10.28, 0.587, 24.609], [2.271, 5.259, 16.822], [1.987, 8.957, 18.658], [7.843, 4.09, 24.558], [6.194, 8.182, 14.699], [6.463, 0.588, 23.08], [7.874, 2.345, 22.597], [8.126, 9.512, 20.424], [0.102, 5.839, 22.796], [10.284, 4.086, 24.611], [3.562, 1.774, 18.786], [1.216, 0.588, 23.087], [9.131, 5.835, 24.183], [1.577, 5.436, 18.848], [9.006, 2.686, 18.808], [6.466, 7.588, 23.079], [6.342, 6.065, 19.008], [2.75, 5.704, 20.529], [6.614, 7.732, 20.93], [4.575, 8.89, 17.488], [2.625, 2.334, 22.605], [7.938, 5.932, 20.445], [5.347, 2.338, 22.791], [7.808, 2.27, 20.454], [3.885, 7.282, 20.089], [4.522, 9.864, 19.794], [1.92, 3.194, 16.839], [3.689, 5.511, 10.706], [2.117, 10.168, 12.314], [3.473, 1.633, 13.997], [2.654, 8.786, 16.324], [7.609, 3.911, 15.403], [9.022, 9.743, 9.858], [8.671, 7.304, 14.162], [6.639, 4.087, 20.758], [4.489, 3.626, 14.988], [10.158, 0.498, 15.142], [1.883, 0.507, 20.937], [4.237, 9.931, 14.664], [6.326, 0.008, 16.203], [9.504, 9.488, 18.729], [0.138, 7.584, 18.818], [6.273, 2.073, 18.918], [6.857, 9.502, 18.815], [4.033, 4.097, 17.628], [0.201, 10.3, 10.915], [9.081, 7.642, 20.561], [10.363, 5.903, 13.912], [4.001, 5.36, 14.184]]}, "structure_after_r2SCAN": {"cell_angstrom": [10.5, 10.5, 30.0], "elements": "O O O O O O O O Si O Si O O O Si O Si O O Si O Si O O Si Si Si O O O Si O O O Si O Si O O O Si O O O O O O O O Si Si Si Si O Si O O O O Si O O Si O Si O Si O O O Si Si Hf O O Hf Hf O O O O Hf O O O O O Hf O Hf O O O O Hf O O Hf O Hf O Hf O O O O O O Hf O O O O Hf Hf Hf O Hf O O Hf O O O Hf O Hf O O O Hf Hf O O Hf O Hf O O O Hf O Hf O O O O O Th Th Po O O O O Po O O O O Th O O O Po O Th Po", "tags": "001010101101101100101000000111100101010101101000101000101111001110101011212122221212212111121121211212122211222212112122112122122122112111121211111111111111111111111111", "positions_angstrom": [[5.346, 7.885, 5.707], [6.791, 5.822, 6.108], [6.725, 8.507, 9.576], [0.037, 2.566, 6.923], [5.7, 4.28, 11.943], [3.437, 4.273, 8.342], [9.096, 1.298, 16.519], [1.665, 0.792, 5.955], [7.011, 6.909, 14.016], [9.495, 0.428, 12.298], [1.586, 2.216, 6.717], [7.416, 5.069, 10.245], [2.578, 7.392, 12.071], [2.336, 8.826, 7.453], [7.446, 10.002, 9.498], [1.627, 3.325, 10.087], [7.77, 0.373, 6.556], [4.191, 5.452, 6.083], [8.336, 4.651, 12.779], [1.474, 7.513, 7.93], [4.881, 1.331, 12.358], [8.383, 5.905, 6.377], [7.542, 0.557, 8.151], [5.347, 9.317, 7.903], [9.937, 8.491, 6.167], [5.214, 8.133, 9.018], [2.143, 9.734, 6.092], [0.668, 4.969, 12.08], [0.9, 6.734, 16.557], [6.68, 6.623, 12.421], [1.614, 8.588, 12.622], [5.153, 6.782, 8.103], [8.458, 3.424, 8.242], [3.781, 1.193, 16.333], [2.932, 2.97, 9.157], [1.272, 8.162, 14.139], [5.375, 6.476, 6.506], [1.333, 1.011, 14.539], [8.534, 5.994, 8.002], [0.213, 8.47, 11.699], [9.028, 3.075, 6.744], [7.454, 2.05, 12.351], [9.998, 4.826, 9.762], [8.937, 9.77, 6.256], [1.815, 7.177, 9.493], [9.098, 7.178, 5.63], [3.725, 9.862, 5.651], [1.899, 6.135, 7.15], [6.703, 0.276, 10.706], [8.52, 4.809, 9.112], [5.71, 9.639, 14.718], [2.922, 4.879, 6.911], [5.168, 9.394, 6.275], [10.449, 7.977, 7.621], [9.058, 2.046, 12.51], [0.84, 8.941, 5.388], [6.452, 5.538, 14.799], [0.565, 10.096, 16.683], [9.959, 2.701, 11.328], [3.048, 2.32, 17.242], [6.382, 10.398, 5.842], [2.355, 1.893, 8.103], [3.022, 6.944, 10.584], [4.151, 2.831, 10.206], [6.38, 0.822, 12.2], [8.192, 1.866, 6.048], [4.22, 4.034, 11.328], [2.261, 3.598, 6.119], [4.117, 8.074, 10.15], [8.988, 4.465, 5.892], [0.354, 4.004, 10.853], [7.104, 5.136, 11.85], [3.608, 2.037, 24.045], [9.19, 4.705, 15.649], [2.32, 3.79, 24.415], [5.246, 7.696, 19.018], [0.943, 3.789, 22.945], [-0.179, 9.039, 22.649], [7.601, 5.532, 22.454], [7.595, 9.034, 22.454], [9.45, 2.288, 14.046], [3.605, 9.037, 24.046], [0.72, 1.991, 19.049], [5.074, 5.538, 22.647], [4.759, 7.287, 24.466], [8.856, 3.856, 20.807], [2.347, 9.037, 22.462], [10.059, 3.75, 19.311], [3.551, 6.213, 16.108], [2.269, 2.075, 20.31], [6.59, 10.293, 13.467], [7.565, 7.286, 24.407], [8.977, 0.472, 20.255], [6.709, 3.884, 17.168], [0.942, 7.29, 22.947], [8.994, 5.391, 18.738], [2.314, 0.287, 24.417], [2.508, 8.924, 20.308], [1.174, 7.215, 20.758], [3.611, 5.537, 24.043], [3.633, 3.822, 20.11], [6.194, 3.789, 22.94], [6.535, 0.284, 20.902], [10.006, 7.29, 24.47], [4.761, 3.788, 24.468], [2.317, 7.29, 24.418], [1.857, 4.836, 14.689], [1.112, 3.773, 20.845], [8.854, 9.037, 24.038], [2.351, 5.541, 22.462], [-0.177, 2.04, 22.649], [5.07, 9.04, 22.65], [3.266, 3.679, 12.58], [8.856, 2.038, 24.039], [5.153, 0.103, 17.916], [9.869, 0.638, 18.284], [4.757, 0.289, 24.47], [5.423, 3.813, 18.725], [7.564, 0.29, 24.403], [10.004, 0.288, 24.467], [2.046, 4.998, 16.74], [1.706, 8.664, 18.504], [7.567, 3.791, 24.416], [6.05, 8.048, 14.632], [6.187, 0.289, 22.938], [7.597, 2.046, 22.455], [7.86, 9.232, 20.286], [-0.174, 5.54, 22.654], [10.008, 3.787, 24.469], [3.297, 1.485, 18.656], [0.94, 0.289, 22.945], [8.855, 5.536, 24.041], [1.284, 5.183, 18.708], [8.732, 2.389, 18.678], [6.19, 7.289, 22.937], [6.063, 5.792, 18.879], [2.463, 5.424, 20.4], [6.34, 7.451, 20.783], [4.324, 8.68, 17.348], [2.349, 2.035, 22.463], [7.662, 5.651, 20.31], [5.071, 2.039, 22.649], [7.543, 1.982, 20.324], [3.604, 6.98, 19.92], [4.243, 9.562, 19.685], [1.653, 2.949, 16.737], [3.693, 5.484, 10.712], [2.031, 10.112, 12.255], [3.342, 1.477, 13.909], [2.404, 8.6, 16.225], [7.483, 3.765, 15.366], [9.017, 9.7, 9.763], [8.571, 7.212, 14.219], [6.368, 3.808, 20.628], [4.46, 3.428, 14.909], [10.0, 0.34, 15.007], [1.603, 0.207, 20.784], [4.082, 9.77, 14.497], [6.106, -0.141, 16.117], [9.233, 9.212, 18.583], [-0.161, 7.287, 18.645], [6.006, 1.819, 18.797], [6.581, 9.228, 18.683], [3.787, 3.802, 17.495], [0.155, 10.278, 10.827], [8.814, 7.358, 20.401], [10.252, 5.769, 13.954], [3.902, 5.173, 14.212]]}, "run_times": ["melt and quench of 2 cells with the learned potential PET-MAD, 64 runs (168 atoms): 4,283 to 6,099 s each on 4 vCPUs (AMD EPYC).", "r²SCAN relaxation, 128 runs (168 atoms): 510 to 3,477 s each on 16 vCPUs (AMD EPYC, Intel Xeon).", "HSE06 single point, 4 runs (168 atoms): 760 to 1,526 s each on 16 vCPUs (AMD EPYC, Intel Xeon)."]}